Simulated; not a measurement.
{"formula": "LiVOF4", "space_group": "P2_1/c", "property": "electric field gradients and quadrupole couplings", "method": {"name": "r²SCAN", "program": "dft", "known_error": "In our tests on 74 crystals, 83 quadrupole couplings of various elements lay typically 10% from the measured ones, and within 25% four times in five, though small ones can be far off."}, "notes": ["The gradients are for atoms at rest. Vzz is the tensor's principal value of largest size. A coupling is the size of eQVzz/h, for the isotope's tabulated quadrupole moment Q (Stone, IAEA, INDC(NDS)-0833, 2021). A site's number counts its element's sites in the structure's order.", "The remaining notes are on the crystal's structure and ground state.", "In a chromate or an alkali metal's vanadate, the gap in r²SCAN can be too wide, as four were by 15 to 23% in our tests."], "caution": "Some of these results are doubtful; see the notes after them.", "values": {"sites": {"Li": {"Vzz_1e21_V_per_m2": -0.037, "asymmetry": 0.95, "isotope": "7Li", "quadrupole_coupling_size_MHz": 0.036, "highest_NQR_line_MHz": 0.02}, "V": {"Vzz_1e21_V_per_m2": 1.86, "asymmetry": 0.72, "Vzz_axis": "at 64° to its shortest bond (to O)", "isotope": "51V", "quadrupole_coupling_size_MHz": 2.34, "highest_NQR_line_MHz": 0.474}, "O": {"Vzz_1e21_V_per_m2": 1.11, "asymmetry": 0.84, "isotope": "17O", "quadrupole_coupling_size_MHz": 0.686, "highest_NQR_line_MHz": 0.186}, "F1": {"Vzz_1e21_V_per_m2": 8.5, "asymmetry": 0.59}, "F2": {"Vzz_1e21_V_per_m2": 8.37, "asymmetry": 0.3}, "F3": {"Vzz_1e21_V_per_m2": 8.31, "asymmetry": 0.43}, "F4": {"Vzz_1e21_V_per_m2": 8.8, "asymmetry": 0.55}}}, "structure": {"cell": {"a": 5.339, "b": 4.831, "c": 12.355, "beta": 99.83}, "sites": [["Li", "4e", 0.1587, 0.2022, 0.3633], ["V", "4e", 0.3185, 0.172, 0.1387], ["O", "4e", 0.1483, 0.5845, 0.5989], ["F", "4e", 0.0906, 0.1142, 0.6968], ["F", "4e", 0.2704, 0.1139, 0.5189], ["F", "4e", 0.3761, 0.5689, 0.3861], ["F", "4e", 0.4225, 0.0612, 0.2857]], "relaxed_in": "r²SCAN", "starting_structure": "a guess, made by putting other elements into another crystal's structure, and relaxing or resizing it with learned potentials"}, "ground_state": {"method": "r²SCAN", "program": "dft", "energy_above_hull_meV_per_atom": 0, "magnetic_order": "none"}, "notes_on_the_results": {"notes": ["By Löwdin's projections, V's d orbitals hold 3.05 electrons, and dxy + dx²−y² − (dxz + dyz)/2 − dz² is +0.11, with z along the axis of Vzz. These counts move charge from anions to cations, so they compare only between sites with like neighbours, and to about 0.03 electron. A positive imbalance makes Vzz more positive, but uneven p orbitals, which aren't counted, often outweigh it.", "Where the asymmetry is near 1, Vzz's sign and axis say little."]}, "run_times": {"this_property": ["r²SCAN single point with electric field gradients (28 atoms, 120 k-points): 21 s on 16 vCPUs (Intel Xeon).", "r²SCAN single point (28 atoms, 120 k-points): 14 s on 16 vCPUs (Intel Xeon).", "Together these used 9.3 vCPU-minutes."]}}